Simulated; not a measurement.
{"formula": "Ba2InRuO6", "space_group": "Fm-3m", "property": "infrared spectrum", "method": {"name": "r²SCAN, from the harmonic vibrations at Γ and the Born charges, with those charges from Berry phases, and with the electronic permittivity in HSE06", "program": "dft", "known_error": "In our tests of r²SCAN on 200 measured infrared and Raman lines of 41 crystals, half of the frequencies were within 1.6% and nine in ten within 7%, soft ones worst, but no intensity was compared with a measurement; none of those tests was on a magnet."}, "notes": ["In our tests HSE06's electronic permittivity was 5% below the measured one in MnO, and 7 to 25% below PBEsol+U's in four oxides.", "By symmetry, the optical modes are A1g + Eg + 2T2g, seen in Raman spectra alone; 4T1u, seen in infrared spectra alone; and T1g + T2u, seen in neither.", "Only a few kinds of bond are examined in naming a mode's motion, so it may also stretch others.", "The magnetic order has less symmetry than the atoms, and the modes are averaged over its domains, so any splitting that it causes is left out.", "The lines are at their harmonic, transverse frequencies. Stability away from Γ wasn't calculated. Intensities are areas, averaged over directions and for a mole of the formula as it's written. A relative one has the largest as 100, and is null where symmetry forbids the line. Only the main shares of the kinetic energy are given.", "The remaining notes are on the crystal's structure and ground state.", "r²SCAN can choose the wrong magnetic order, or give one to a crystal that really has none."], "caution": "The crystal's structure or ground state is in some doubt; see the notes after the results.", "structure": {"cell": {"a": 8.216}, "sites": [["Ba", "8c", 0.25, 0.25, 0.25], ["In", "4a", 0, 0, 0], ["Ru", "4b", 0.5, 0.5, 0.5], ["O", "24e", 0.2614, 0, 0]], "relaxed_in": "r²SCAN", "starting_structure": "a calculated one from the Alexandria database"}, "values": {"infrared_active_lines": 4, "strongest_line_cm-1": 558, "its_intensity_km_per_mol": 6510, "total_intensity_km_per_mol": 11970, "highest_polar_longitudinal_frequency_cm-1": 721, "lines": [{"frequency_cm-1": 81, "symmetry": "T1g", "relative_intensity": null, "raman_active": false, "kinetic_energy": "O 100%"}, {"frequency_cm-1": 115, "symmetry": "T2g", "relative_intensity": null, "raman_active": true, "kinetic_energy": "Ba 100%"}, {"frequency_cm-1": 128, "symmetry": "T1u", "relative_intensity": 9, "raman_active": false, "kinetic_energy": "Ba 53%, In 18%"}, {"frequency_cm-1": 212, "symmetry": "T1u", "relative_intensity": 47, "raman_active": false, "kinetic_energy": "In 56%, O 39%"}, {"frequency_cm-1": 244, "symmetry": "T2u", "relative_intensity": null, "raman_active": false, "kinetic_energy": "O 100%"}, {"frequency_cm-1": 331, "symmetry": "T1u", "relative_intensity": 28, "raman_active": false, "kinetic_energy": "Ru 56%, O 37%"}, {"frequency_cm-1": 349, "symmetry": "T2g", "relative_intensity": null, "raman_active": true, "kinetic_energy": "O 100%"}, {"frequency_cm-1": 519, "symmetry": "Eg", "relative_intensity": null, "raman_active": true, "kinetic_energy": "O 100%", "motion": "stretches Ru–O"}, {"frequency_cm-1": 558, "symmetry": "T1u", "relative_intensity": 100, "raman_active": false, "kinetic_energy": "O 93%", "motion": "stretches Ru–O"}, {"frequency_cm-1": 761, "symmetry": "A1g", "relative_intensity": null, "raman_active": true, "kinetic_energy": "O 100%", "motion": "stretches Ru–O"}]}, "ground_state": {"method": "r²SCAN", "program": "dft", "energy_above_hull_meV_per_atom": 0, "magnetic_order": "antiferromagnetic"}, "notes_on_the_results": {"notes": ["The Born charges, as means over directions and each element's atoms, are 2.75 for Ba, 4.92 for In, 5.91 for Ru and −2.72 for O. A line's dipole needn't follow from the mean Born charges, since their principal values run from −4.58 to −1.79 for O. A flat surface's strongest phonon polariton, at which the permittivity is −1, lies at 694 cm⁻¹.", "The remaining notes are on the crystal's structure and ground state.", "Without a U, the gap in r²SCAN of a compound with moments on an open d shell can be several times too narrow.", "The ground state leaves out spin–orbit coupling, which is strong on Ru, and can change or remove the moments, and with them the order and any gap."]}, "run_times": {"this_property": ["r²SCAN finite-difference Γ-point phonons with their ground state (20 atoms, 96 k-points, spin-polarised): 2.3 min on 16 vCPUs (AMD EPYC).", "r²SCAN single point with Berry-phase polarisation, 13 runs (20 atoms, 245 k-points, spin-polarised): 11 to 50 s each on 16 vCPUs (AMD EPYC), summing to 5.5 min.", "HSE06 single point (20 atoms, 36 k-points, spin-polarised): 23 s on 16 vCPUs (AMD EPYC).", "HSE06 DFPT permittivity and Born charges with their ground state (20 atoms, 36 k-points, further k-points of its own for the field's response, spin-polarised): 6.7 min on 32 vCPUs (Intel Xeon).", "Together these used 5.8 vCPU-hours."]}}